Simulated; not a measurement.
{"formula": "Fe3Ni6Zn", "space_group": "P2_1/m", "property": "relaxed structure and formation energy", "method": {"name": "r²SCAN", "program": "dft", "known_error": "On magnetic metals in our tests, it missed measured formation enthalpies by 0.08 eV per atom and volumes by 2% on average. Its competing phases and elements may have used any of our builds. Put on one zero, their energies agreed within 0.13 meV per atom in nine of ten, but about one magnetic run in fifty ended in another state."}, "notes": ["A learned potential took the relaxation's first steps, and DFT finished it. No distortion of lower symmetry was looked for, except any that an order of spins or orbitals brings, so the crystal may be unstable against one.", "The hull is built from a list of measured and predicted phases of these elements, in the same method. Most of those were relaxed by a learned potential and then loosely by DFT, which in a few left the potential's cell as it was.", "In our tests the cohesive energies of 22 transition metals missed by 0.4 eV per atom on average, and a compound carries its elements' errors in proportion.", "The states at the Fermi level are averaged over about 0.1 eV.", "A label such as Fe1 counts that element's sites, in the structure's order.", "The formation energy is relative to ferromagnetic bcc Fe, ferromagnetic fcc Ni and hcp Zn.", "Our list of phases has no other structure of this formula, so none was compared.", "r²SCAN puts the magnetic metals Cr, Fe and Co too low in energy beside many of their compounds, so one that has been made can seem unstable, most of all where that element is among its competing phases. In our tests, the formation energies of CoSb, Co₂P, Zr₂Co, HfCo₂, FeGe, FeSi and Cr₃Si lay about 0.1 to 0.2 eV per atom above measured ones, but those of Pt's alloys with Cr or Fe (CrPt₃, FePt, FePt₃ and Fe₃Pt) lay about as far below.", "r²SCAN can give a metal moments that are too large, or that the real one lacks, and can choose the wrong order."], "values": {"formation_energy_eV_per_atom": -0.11, "energy_above_hull_meV_per_atom": 34, "cohesive_energy_eV_per_atom": 4.45, "band_gap_eV": 0.0, "states_at_fermi_level_per_eV_per_atom": 0.59, "unenhanced_sommerfeld_coefficient_mJ_per_K2_per_mol_of_atoms": 1.39, "density_g_per_cm3": 8.72, "volume_Å3_per_atom": 11.14, "magnetic_order": "ferromagnetic", "kind_of_order_is_decided_in_this_method": true, "net_moment_μB_per_formula_unit": 12.37, "dimensions_of_bonding": 3, "is_polar": false, "nearest_neighbours_Å": {"Ni–Ni": 2.42, "Fe–Ni": 2.46, "Ni–Zn": 2.48}, "neighbours": {"Fe1 and Fe3": "8 Ni at 2.46 to 2.54 Å and 4 Fe at 2.50 to 2.57 Å [cuboctahedron]", "Fe2": "10 Ni at 2.46 to 2.50 Å and 2 Fe at 2.57 Å [cuboctahedron]", "Ni1": "5 Fe at 2.46 to 2.51 Å, 1 Zn at 2.49 Å and 6 Ni (2 at 2.50, 2 at 2.51 and 2 at 2.52 Å) [cuboctahedron]", "Ni2 and Ni5": "4 Fe at 2.48 to 2.50 Å, 3 Zn at 2.49 to 2.57 Å and 5 Ni at 2.52 to 2.58 Å [cuboctahedron]", "Ni3": "7 Ni at 2.42 to 2.52 Å, 1 Zn at 2.48 Å and 4 Fe (3 at 2.49 and 1 at 2.52 Å) [cuboctahedron]", "Ni4": "8 Ni at 2.42 to 2.54 Å, 2 Fe at 2.46 Å and 2 Zn at 2.54 Å [cuboctahedron]", "Ni6": "5 Ni (1 at 2.45, 2 at 2.51 and 2 at 2.52 Å) and 7 Fe at 2.49 to 2.54 Å [cuboctahedron]", "Zn": "10 Ni at 2.48 to 2.57 Å and 2 Zn at 2.61 Å [cuboctahedron]"}, "shortest_distances_of_other_pairs_Å": {"Fe–Zn": 3.47}, "lowest_mixture_of_other_formulas": [{"formula": "FeNi3", "space_group": "Pm-3m", "share_of_atoms": 0.4, "formation_energy_eV_per_atom": -0.13, "structure_is_from": "the Materials Project"}, {"formula": "FeNi", "space_group": "P4/mmm", "share_of_atoms": 0.4, "formation_energy_eV_per_atom": -0.105, "structure_is_from": "the Materials Project"}, {"formula": "NiZn", "space_group": "P4/mmm", "share_of_atoms": 0.2, "formation_energy_eV_per_atom": -0.254, "structure_is_from": "the Materials Project"}], "energy_above_that_mixture_meV_per_atom": 34}, "structure": {"cell": {"a": 7.845, "b": 3.562, "c": 7.975, "beta": 91.14}, "sites": [["Fe", "2e", 0.0536, 0.25, 0.4018], ["Fe", "2e", 0.2499, 0.25, 0.9974], ["Fe", "2e", 0.8494, 0.25, 0.7944], ["Ni", "2e", 0.1474, 0.25, 0.7032], ["Ni", "2e", 0.3519, 0.25, 0.297], ["Ni", "2e", 0.5506, 0.25, 0.9033], ["Ni", "2e", 0.6545, 0.25, 0.191], ["Ni", "2e", 0.7512, 0.25, 0.4941], ["Ni", "2e", 0.9503, 0.25, 0.0997], ["Zn", "2e", 0.4471, 0.25, 0.6069]], "relaxed_in": "r²SCAN", "before_relaxation": {"source": "a calculated one from the Alexandria database", "space_group": "P2_1/m", "cell": {"a": 7.938, "b": 3.58, "c": 8.01, "beta": 90.54}, "sites": [["Fe", "2e", 0.053, 0.25, 0.4], ["Fe", "2e", 0.2502, 0.25, 0.9974], ["Fe", "2e", 0.8494, 0.25, 0.7964], ["Ni", "2e", 0.1446, 0.25, 0.7023], ["Ni", "2e", 0.3489, 0.25, 0.296], ["Ni", "2e", 0.5518, 0.25, 0.9036], ["Ni", "2e", 0.6546, 0.25, 0.1925], ["Ni", "2e", 0.7543, 0.25, 0.4965], ["Ni", "2e", 0.9514, 0.25, 0.0993], ["Zn", "2e", 0.4467, 0.25, 0.607]]}}, "notes_on_the_results": {"notes": ["The relaxed crystal is itself among the listed phases, one from Alexandria."]}, "run_times": {"relaxation_and_ground_state": ["The learned potential PET-OMat, first guess at the structure, which DFT may not use (20 atoms): 16 s on 4 vCPUs (Intel Xeon).", "r²SCAN single point, 26 runs: from 31 s (20 atoms, 40 k-points, spin-polarised) to 9.8 min (20 atoms, 210 k-points, spin-polarised, light settings) on 4 vCPUs, summing to 69 min.", "r²SCAN single point, 13 runs (spin-polarised): from 24 s (20 atoms, 210 k-points, light settings) to 2.0 min (40 atoms, 108 k-points, light settings) on 16 vCPUs, summing to 15 min.", "r²SCAN single point, 8 runs (spin-polarised, light settings): from 3 s (20 atoms, 224 k-points) to 6 s (40 atoms, 120 k-points) on one H100 GPU, summing to 44 s.", "r²SCAN relaxation, 3 runs (spin-polarised): from 54 s (20 atoms, 192 k-points, 5 steps) to 3.9 min (40 atoms, 96 k-points, 7 steps) on 16 vCPUs (AMD EPYC), summing to 5.8 min.", "r²SCAN single point with band energies, 2 runs (20 atoms, 400 k-points, bands at 137 k-points, spin-polarised): 5 s each on one H100 GPU.", "Together these used 10 vCPU-hours and 54 s of an H100."]}}